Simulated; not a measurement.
{"formula": "Li2CuSiO4", "space_group": "I-42m", "property": "refractive index and optical absorption", "method": {"name": "r²SCAN by independent particles, moved to HSE06's gap, without excitons, local fields, phonons or spin–orbit coupling", "program": "dft", "known_error": "We have no test on magnets, and in our tests on 54 other crystals with direct gaps over 1.2 eV, it missed the refractive index measured below the gap by 3% on average."}, "notes": ["The onsets share the error of HSE06's gap. In our tests on nine magnetic oxides of copper, HSE06's gap was always wider than the measured one, by 1.4 eV on average.", "The remaining notes are on the crystal's structure and ground state.", "r²SCAN can choose the wrong magnetic order, or give one to a crystal that really has none."], "caution": "Some of these results are doubtful; see the notes after them.", "structure": {"cell": {"a": 4.367, "c": 8.359}, "sites": [["Li", "4d", 0, 0.5, 0.25], ["Cu", "2a", 0, 0, 0], ["Si", "2b", 0, 0, 0.5], ["O", "8i", 0.2183, 0.2183, 0.3894]], "relaxed_in": "r²SCAN", "starting_structure": "a calculated one from the Materials Project"}, "values": {"refractive_index_at_long_wavelengths": 1.74, "electronic_permittivity": 3.03, "refractive_index_at_589_nm": 1.79, "refractive_index_at_589_nm_by_polarisation": {"across c": 1.84, "along c": 1.69}, "birefringence_at_long_wavelengths": 0.116, "birefringence_at_589_nm": 0.152, "abbe_number": 18, "onset_of_direct_absorption_at_1_per_μm_eV": 3.62, "onset_above_band_gap_eV": 0.04, "onset_of_direct_absorption_at_10_per_μm_eV": 3.62, "direct_absorption_at_589_nm_per_μm": 0, "efficiency_of_an_ideal_solar_cell_0.5_μm_thick_by_direct_absorption_percent": 0.8}, "ground_state": {"method": "r²SCAN", "program": "dft", "energy_above_hull_meV_per_atom": 52, "magnetic_order": "antiferromagnetic"}, "notes_on_the_results": {"notes": ["Every transition is moved up by 2.41 eV, which makes the least direct gap 3.62 eV, as in HSE06. The band gap in HSE06 is 3.58 eV, and without phonons nothing is absorbed between the two.", "The transition across r²SCAN's least direct gap is weak: its Kane energy 2|p|²/m is 0.04 eV, as a mean over polarisations (0.06 across c and 0.00 along c). No transition at that point up to 3.0 eV higher has a mean Kane energy of 1 eV. But absorption is strong just above that gap, so the transition across the least direct gap doesn't describe the edge.", "The polarisations' onsets lie close together: their spread, from where one reaches 1 per μm to where all do, is 0.03 eV.", "Up to 11 eV, the mean ε₂, smoothed by 0.1 eV, has 5 peaks, of which the lowest in energy and the most prominent are 2.3 at 3.7 eV, 2.1 at 4.4 eV, 1.4 at 6.4 eV and 1.0 at 7.1 eV.", "The shift exceeds the gap that it corrects, so the strength of the absorption near the edge is uncertain. Where that absorption is strong, the index is uncertain too, even at long wavelengths. In a magnet one shift for all transitions is crude, and those within an ion's own shell, which colour many such crystals, are missing.", "The order of its spins splits polarisations that the given structure makes alike, so the spread of the onsets is unsure, and the birefringence may owe something to that order.", "The remaining notes are on the crystal's structure and ground state.", "Another structure of this formula, one from the Materials Project in space group Pnma, lies 5 meV per atom below the crystal.", "Without a U, the gap in r²SCAN of a compound with moments on an open d shell can be several times too narrow."]}, "run_times": {"this_property": ["HSE06 single point with band energies (16 atoms, 60 k-points, bands at 6 k-points, spin-polarised): 42 s on 16 vCPUs (Intel Xeon).", "r²SCAN single point with independent-particle optics (16 atoms, 300 k-points, 93 bands, k·p interpolation between the k-points, spin-polarised): 67 s on 16 vCPUs (Intel Xeon).", "r²SCAN single point with independent-particle optics (16 atoms, 300 k-points, 1 k-point for the optics, 20 empty bands, spin-polarised): 44 s on 16 vCPUs (Intel Xeon).", "Together these used 41 vCPU-minutes."]}}